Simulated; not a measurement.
{"formula": "Rb3Ca2PaTe6", "space_group": "C2/m", "property": "electric field gradients and quadrupole couplings", "method": {"name": "r²SCAN+rVV10", "program": "dft", "known_error": "In our tests on 74 crystals, 83 quadrupole couplings of various elements lay typically 10% from the measured ones, and within 25% four times in five, though small ones can be far off."}, "notes": ["The gradients are for atoms at rest. Vzz is the tensor's principal value of largest size. A coupling is the size of eQVzz/h, for the isotope's tabulated quadrupole moment Q (Stone, IAEA, INDC(NDS)-0833, 2021). A site's number counts its element's sites in the structure's order. The gradients are calculated with harder PAW data than usual, which can change the gradients at elements other than Pa by about a tenth.", "Spin–orbit coupling is left out, which can move the gradients at and beside Pa and Te. In our tests it moved some heavy elements' by next to nothing, and Bi's in Bi₂Se₃ by over half.", "The remaining notes are on the crystal's structure and ground state.", "Few compounds of Pa have been made, so a missing competing phase is likelier than usual.", "The gap in r²SCAN+rVV10 is typically 20 to 30% too narrow, by our tests.", "With spin–orbit coupling a gap in r²SCAN+rVV10 is usually too narrow, so it needn't be nearer the real one than the gap without."], "values": {"sites": {"Rb1": {"Vzz_1e21_V_per_m2": -3.72, "asymmetry": 0.26, "isotope": "87Rb", "quadrupole_coupling_size_MHz": 12.0, "highest_NQR_line_MHz": 6.08}, "Rb2": {"Vzz_1e21_V_per_m2": -3.38, "asymmetry": 0.05, "isotope": "87Rb", "quadrupole_coupling_size_MHz": 10.9, "highest_NQR_line_MHz": 5.45}, "Ca": {"Vzz_1e21_V_per_m2": 0.28, "asymmetry": 0.4, "isotope": "43Ca", "quadrupole_coupling_size_MHz": 0.275, "highest_NQR_line_MHz": 0.058}, "Pa": {"Vzz_1e21_V_per_m2": 1.98, "asymmetry": 0.24, "Vzz_axis": "at 55° to its shortest bond (to Te)"}, "Te1": {"Vzz_1e21_V_per_m2": 1.69, "asymmetry": 0.31}, "Te2": {"Vzz_1e21_V_per_m2": 1.74, "asymmetry": 0.44}}}, "structure": {"cell": {"a": 7.898, "b": 13.668, "c": 8.798, "beta": 107.35}, "sites": [["Rb", "2a", 0, 0, 0], ["Rb", "4g", 0, 0.3272, 0], ["Ca", "4h", 0, 0.1658, 0.5], ["Pa", "2d", 0, 0.5, 0.5], ["Te", "4i", 0.2523, 0, 0.7046], ["Te", "8j", 0.2258, 0.3414, 0.702]], "relaxed_in": "r²SCAN+rVV10", "starting_structure": "a calculated one from the Alexandria database"}, "ground_state": {"method": "r²SCAN+rVV10", "program": "dft", "energy_above_hull_meV_per_atom": 0, "magnetic_order": "none"}, "run_times": {"this_property": ["r²SCAN+rVV10 single point with electric field gradients (12 atoms, 100 k-points, 800 eV cutoff): 74 s on 16 vCPUs (Intel Xeon)."]}}